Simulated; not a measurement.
{"property": "capture of carriers at a defect's level", "host": "rutile TiO₂", "formula": "TiO2", "space_group": "P4_2/mnm", "defect": "Pd on a site of Ti", "symbol": "Pd_Ti", "level": "(+1/0)", "series": ["Capture at the levels of Pd_Ti in rutile TiO₂", "Capture at the (+1/0) level of Pd_Ti in rutile TiO₂, alone and with a neighbouring defect", "Capture at the (+1/0) level of defects on a site of Ti in rutile TiO₂", "Capture at the (+1/0) level of Pd on a cation's site, in several hosts"], "method": "Every value is calculated by DFT, and not measured, in our plane-wave PAW DFT code. Each is under its method's name: the screened hybrid HSE06; DD-r²SCAN, which is r²SCAN with a share of 1/ε∞ = 0.143 of unscreened exact exchange; the middle-range hybrid HISS; or plain r²SCAN, whose gap is too narrow. The cell has 144 sites, on r²SCAN's lattice, with one mean-value k-point and smooth cutoffs centred on 510 eV (HSE06 and HISS) and 540 eV (DD-r²SCAN and r²SCAN). Each charge's start came from a search of many sites, shapes and spins in r²SCAN and HSE06. HSE06 relaxed those starts. To find two states that a downhill path joins, one charge's structure is then given the other charge and relaxed. Each method relaxed both states at those spins, and followed each along the line through the minima, with closed shells kept unpolarised. Lower electronic states were searched for at both minima's structures, and not at the other points. The points take a looser SCF tolerance than the default, which moved a test's energy by under 0.2 meV. Where the carrier leaves its orbital on the defect, the difference of the two curves is extended as a straight line. Levels have Kumagai and Oba's correction (Phys. Rev. B 89, 195205), and count from that method's own band edges. The ions beyond the cell are added, as a second vibration that a point charge displaces, to the relaxation energies, Huang–Rhys factors, light, barriers and cross-sections. Cross-sections follow Alkauskas, Yan and Van de Walle (Phys. Rev. B 90, 075202), on each method's anharmonic curves. All take HSE06's electron–phonon coupling with the bands within 26 meV of the edge, uncorrected for the cell's charge, and a point charge's Sommerfeld factor at HSE06's harmonic mean mass. That analysis is by our own code. There is no spin–orbit coupling, dispersion term, vibrational entropy or narrowing of the gap by vibrations.", "lab_check": {"result": "This kind missed most of the marks that were set before it was compared with measurements. Only its levels passed. The figures are HSE06's, mostly for Si, Ge and GaN, and no gate oxide or silicon nitride was checked.", "levels": "Passed in HSE06 and DD-r²SCAN, and missed in the other two. 55 of 57 were found, and missed by 0.13 eV on average (10% of the gap), and by up to 0.67. DD-r²SCAN's missed by 0.13, HISS's by 0.18 and r²SCAN's by 0.28. Differences within a host missed by 0.14 eV, which is 90% of their mean size, though those over 0.2 eV had the right sign in 93% of pairs. The only three in oxides (Ga₂O₃ and ZnO) were all about 0.4 eV too shallow (34 to 71% of their depth). HSE06's gaps of GaN and AlN are 8% too narrow, and the other hybrids' 5 to 16% too wide. Oxides' gaps may be further off.", "relaxation_energies": "Missed. 20 were too large by 0.17 eV on average (53% of the measured mean), as an offset and not a factor, and the other hybrids' were larger still. In GaN about 0.07 eV of that comes from how the measured ones are defined. Changes within a host were good to 28%, and those over 0.1 eV had the right sign in 96% of pairs. Ten phonon energies were 37% too low, largely as they leave out the ions beyond the cell.", "light": "Missed. All 16 energies were too low, by 0.45 eV on average (17%; DD-r²SCAN's missed by 12% and HISS's by 11%) and by up to 1.3 in ZnO, though changes over 0.2 eV within a host all had the right sign. Ten widths in GaN were within 11% on average, but their order was unreliable.", "cross_sections": "Missed badly. 30 of 44 got a value. The 16 that release under three times their relaxation energy were off by a median factor of 10, and by up to 10⁵. The other 14 were off by a median factor of about 6,000, and by up to 10¹⁰ or more, nearly all too low, as were all 7 at attractive centres.", "barriers": "Missed. The cross-sections' own had a value for only 11, which missed by 0.02 eV on average, or as much as their size. Of the 16 classical barriers on the curves, 8 were under 0.1 eV, and the rest were 0.12 to 2.3 eV. So a high barrier or a small cross-section here doesn't show that the real capture is slow."}, "known_error": "A random sample, of 69 levels of 25 defects, was repeated in HSE06 in a cell about twice as large, at one k-point. In gaps over 2 eV the levels moved by 0.3% of the gap on average, the relaxation energies by 1.5% of their mean and the barriers by 5% of theirs. In narrower gaps those were 1.3%, 7% and 27%, the last mostly in a few cases. Cross-sections typically moved under twofold, but at worst by over 10⁵ (in Ge). By the later, fuller set of those repeats, about one in nine distances between the minima, and one in seven Huang–Rhys factors, moved by 10% or more. Searching 26 crossings in all coordinates changed their barriers by about 20% of their mean, and lowered 5 by over 0.1 eV. In a small cell, VASP's HSE06 repeated 172 sums of the two relaxation energies to 0.3% of their mean in the wider gaps, and to 0.5% in the narrower. In one more it ended in another electronic state, and was 55% higher. A barrier that rests on an extended curve is rough. Searching 47 defects again, with three times the random moves, found a state that was over 0.1 eV lower at 5 of their 154 stable charges (3%), all in oxides.", "definitions": "Q is the mass-weighted distance along the straight line from the higher charge's minimum (x = 0) to the lower's (x = 1). A charge's relaxation energy is its energy at the other's structure above its own minimum. Its phonon energy is from the cell's curvature along Q about that minimum, and its Huang–Rhys factor counts the phonons in its relaxation. A barrier on the curves is the least classical energy at which the two states meet, with the carrier at its band's edge. Tunnelling or a crossing off the line can make a real activation energy far lower, and a repulsive centre's field adds to it. Marcus's is (released − λ)²/4λ, for the mean relaxation energy λ, where the two are within twofold. A capture is inverted if it releases more than the final charge's relaxation energy. Light's energies are vertical ones, between the level and that band's edge. They're given where they lie in the gap and both charges keep the carrier on the defect, and don't show that it glows. A width is at half height, for a Gaussian. It takes one vibration along the line for all those in the cell, and so is narrower than they would give wherever soft and stiff ones both take part. A cross-section is for direct capture by many phonons alone, into one final structure, and is the coefficient over √(3kT/m), with the density-of-states mass. It leaves out capture through excited or hydrogen-like states, other vibrations, Auger capture and light, so a real one can be far larger. The carrier is taken to be in its band, though many oxides trap holes by themselves. A host's atom between the sites, with an empty site beside it, has sometimes just swung aside by about 1 Å, with its bonds whole. A small v is a vacancy.", "notes_with_values_in_HSE06_unless_they_name_another_method": ["This host has a very soft polar vibration, so its values depend more than most on the cell and the lattice.", "In this host HSE06 traps a hole with no defect, about 0.23 eV from its band's edge, and an electron about 0.21 eV from its own. So a defect binds one only by as much as its level is deeper than that.", "Some of these results are doubtful; see the notes after them."], "band_gap_eV": {"HSE06": 3.42, "DD-r²SCAN": 3.47, "HISS": 4.16, "r²SCAN": 2.22}, "level_above_valence_band_eV": {"HSE06": 0.37, "DD-r²SCAN": 0.41, "HISS": 0.79}, "distance_between_the_minima_u½Å": {"HSE06": 2.97, "DD-r²SCAN": 2.86, "HISS": 2.82}, "longest_move_of_an_atom_Å": {"HSE06": 0.21, "DD-r²SCAN": 0.19, "HISS": 0.21}, "part_of_each_relaxation_energy_from_ions_beyond_the_cell_eV": 0.26, "states": [{"charge": 1, "net_spin_μB": 1, "structure_in_HSE06": "One Pd lies on a 6-fold site of Ti, with 6 O at 1.94 to 1.98 Å.", "relaxation_is_a_rough_one_from_an_extended_curve_in": "HSE06, DD-r²SCAN and HISS", "relaxation_energy_eV": {"HSE06": 1.01, "DD-r²SCAN": 0.96, "HISS": 1.28}, "phonon_energy_meV": {"HSE06": 29, "DD-r²SCAN": 29, "HISS": 34}, "Huang_Rhys_factor": {"HSE06": 29.0, "DD-r²SCAN": 27.0, "HISS": 33.0}}, {"charge": 0, "net_spin_μB": 0, "structure_in_HSE06": "One Pd lies on a 6-fold site of Ti, with 6 O at 1.97 to 1.99 Å.", "relaxation_energy_eV": {"HSE06": 1.03, "DD-r²SCAN": 1.01, "HISS": 1.17}, "phonon_energy_meV": {"HSE06": 30, "DD-r²SCAN": 30, "HISS": 34}, "Huang_Rhys_factor": {"HSE06": 29.0, "DD-r²SCAN": 28.0, "HISS": 30.0}}], "electron_capture": {"reaction": "Pd_Ti(+1) + e⁻ → Pd_Ti(0)", "centre": "attractive", "energy_released_eV": {"HSE06": 3.05, "DD-r²SCAN": 3.07, "HISS": 3.37}, "Marcus's_barrier_eV": {"HSE06": 1.01, "DD-r²SCAN": 1.09, "HISS": 0.94}, "emitted_light_eV": {"HSE06": 2.02, "DD-r²SCAN": 2.05, "HISS": 2.19}, "its_width_at_0_K_eV": {"HSE06": 0.49, "DD-r²SCAN": 0.49, "HISS": 0.52}, "doubts_on_the_cross_section": "The coupling along the line is very weak, as it is where symmetry forbids it, so other vibrations, or a band just past the edge, may carry the capture. An attractive centre often captures much faster through its hydrogen-like states.", "direct_multiphonon_cross_section_at_300_K_cm²": {"HSE06": "under 1e-24", "DD-r²SCAN": "under 1e-24", "HISS": "under 1e-24"}, "in_HSE06": {"coupling_eV_per_u½Å": 0.0007, "coupling_taken_at": "Pd_Ti(+1)", "Sommerfeld_factor_at_300_K": 1.1}}, "hole_capture": {"reaction": "Pd_Ti(0) + h⁺ → Pd_Ti(+1)", "centre": "neutral", "energy_released_eV": {"HSE06": 0.37, "DD-r²SCAN": 0.41, "HISS": 0.79}, "barrier_rests_on_an_extended_curve_in": "HSE06, DD-r²SCAN and HISS", "barrier_on_the_curves_eV": {"DD-r²SCAN": 0.09, "HISS": 0.05}, "Marcus's_barrier_eV": {"HSE06": 0.1, "DD-r²SCAN": 0.09, "HISS": 0.04}, "absorbed_light_that_frees_the_carrier_eV": {"HSE06": 1.4, "DD-r²SCAN": 1.42, "HISS": 1.96}, "direct_multiphonon_cross_section_at_300_K_cm²": {"HSE06": 1.4e-15, "DD-r²SCAN": 3.3e-15, "HISS": 1.2e-14}, "its_range_among_the_hybrids_in_decades": 0.9, "in_HSE06": {"coupling_eV_per_u½Å": 0.056, "coupling_taken_at": "Pd_Ti(+1)", "Sommerfeld_factor_at_300_K": 1.0, "coefficient_at_300_K_cm³_per_s": 9.8e-09, "cross_section_cm²": {"150 K": 3.7e-16, "450 K": 2.5e-15}, "its_activation_energy_near_300_K_eV": 0.05}}, "agreement_between_methods": {"the_level_lies": {"in the gap's lower half": "HSE06, DD-r²SCAN and HISS"}, "the_lower_barrier_on_the_curves_is": {"the hole's": "HSE06, DD-r²SCAN and HISS"}, "the_electron's_capture_is": {"inverted": "HSE06, DD-r²SCAN and HISS"}, "the_hole's_capture_is": {"not inverted": "HSE06, DD-r²SCAN and HISS"}, "range_of_λ_among_the_hybrids_as_percent_of_its_mean": 22}, "atoms_in_HSE06": {"orbital_that_takes_the_carrier": "By Löwdin's projections at x = 0.5 and one k-point, which can make like atoms differ, it has 63% on O1 (mostly p) and 8% on Pd1 (mostly d), and 4% on the half of the atoms that is furthest from the defect.", "bonds_and_near_distances_that_change_most_Å_from_+1_to_0": ["O1–Ti1 2.159 → 1.934", "Ti2–O1 2.193 → 1.977", "Ti2–O8 1.821 → 1.986", "O7–Ti1 1.797 → 1.938", "O7–Ti3 2.017 → 1.916", "O9–Ti3 1.872 → 1.969"], "columns": "atom | place at x = 0, in Å from the defect's middle | move to x = 1, in Å | moments at x = 0 and 1, in μB | Bader charges likewise", "nearest_atoms": ["O1 | 0.90 -0.89 -1.47 | 0.01 -0.01 -0.07 | 0.79 0.00 | -0.66 -1.09", "O2 | -0.89 0.90 1.50 | -0.01 0.01 0.01 | 0.00 0.00 | -1.08 -1.09", "O3 | -1.40 -1.39 0.00 | 0.00 0.00 -0.01 | 0.00 0.00 | -1.10 -1.10", "O4 | 1.40 1.40 0.00 | 0.01 0.00 -0.01 | 0.00 0.00 | -1.10 -1.10", "Ti1 | -0.10 0.12 -3.09 | 0.14 -0.06 0.12 | 0.00 0.00 | 2.44 2.46", "Ti2 | 2.43 -2.46 -1.48 | -0.17 0.12 0.01 | 0.00 0.00 | 2.43 2.45", "O7 | -0.91 0.92 -4.48 | 0.02 -0.03 0.03 | 0.00 0.00 | -1.20 -1.23", "O8 | 3.74 -3.73 -1.48 | -0.03 0.03 -0.01 | 0.00 0.00 | -1.22 -1.23", "Ti3 | 0.00 0.00 -6.03 | -0.04 -0.01 0.11 | 0.00 0.00 | 2.45 2.46", "O9 | 0.90 -0.89 -7.40 | 0.00 0.00 0.00 | 0.00 0.00 | -1.22 -1.23"]}, "curves_in_HSE06": {"columns": "x | Q in u½Å | the cell's energy in eV above its own minimum, of Pd_Ti(+1) | of Pd_Ti(0). Brackets mark a point that the curve leaves out, as one charge's electrons are changing their state there or before it, and a dash one that wasn't obtained.", "points": ["-1.48 | -4.41 | 2.634 | 5.221", "-1.14 | -3.37 | 1.430 | 3.665", "-0.78 | -2.32 | 0.627 | 2.458", "-0.41 | -1.23 | 0.164 | 1.525", "0.00 | 0.00 | 0.000 | 0.774", "0.25 | 0.74 | 0.052 | 0.446", "0.50 | 1.49 | 0.197 | 0.206", "0.75 | 2.23 | (0.392) | 0.054", "1.00 | 2.97 | (0.375) | 0.000", "1.41 | 4.18 | (0.536) | 0.171", "1.75 | 5.19 | (0.993) | 0.641", "2.06 | 6.13 | (1.780) | 1.443", "2.36 | 7.02 | (2.970) | 2.647"]}, "host_crystal": {"primitive_cell_Å": ["0.0000 0.0000 2.9532", "4.5962 0.0000 0.0000", "0.0000 4.5962 0.0000"], "supercell_matrix": [[3, 0, 2], [-3, 2, 0], [-3, 0, 2]], "nearest_image_Å": 12.8, "means_over_directions_in_r²SCAN": {"optical_permittivity": 7.0, "static_permittivity": 562.0, "mean_longitudinal_optical_phonon_meV": 95}, "masses_of_one_band_and_valley_in_HSE06": {"electron": {"density_of_states": 0.89, "harmonic_mean": 0.84}, "hole": {"density_of_states": 2.6, "harmonic_mean": 2.6}}}, "notes_on_the_results": {"notes_with_values_in_HSE06_unless_they_name_another_method": ["The search for starts, in HSE06 or r²SCAN, met a state a little under its own lowest Pd_Ti(+1), at this charge or another, in which the host had rearranged further or another defect had formed. That state wasn't taken as a start.", "In r²SCAN a carrier spread over the cell on relaxing, so there are no values.", "With no defect, this host traps two holes in HSE06 as an O–O bond, and this level is little deeper than that, if at all. "]}, "run_times": ["HSE06 relaxation and search for lower electronic states in our DFT code, 3 runs (144 atoms): 28 to 39 s each on one H100.", "HSE06 in our DFT code: both charges' relaxations, the points of both curves, and the searches for lower electronic states (144 atoms): 175 s on one H100.", "HSE06 relaxation of the perfect supercell, and band edges in the primitive cell, in our DFT code (144 atoms): 18 s on one H200.", "HSE06 electron–phonon couplings with the band edges in our DFT code (144 atoms): 88 s on one H100.", "DD-r²SCAN in our DFT code: both charges' relaxations, the points of both curves, and the searches for lower electronic states (144 atoms): 210 s on one H100.", "DD-r²SCAN relaxation of the perfect supercell, and band edges in the primitive cell, in our DFT code (144 atoms): 30 s on one H200.", "HISS in our DFT code: both charges' relaxations, the points of both curves, and the searches for lower electronic states (144 atoms): 254 s on one H100.", "HISS relaxation of the perfect supercell, and band edges in the primitive cell, in our DFT code (144 atoms): 29 s on one H100.", "r²SCAN in our DFT code: both charges' relaxations, the points of both curves, and the searches for lower electronic states (144 atoms): 835 s on 32 vCPUs (AMD EPYC 9755).", "r²SCAN relaxation of the perfect supercell, and band edges in the primitive cell, in our DFT code (144 atoms): 14 s on 32 vCPUs (AMD EPYC)."]}